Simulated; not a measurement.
{"formula": "BaTb2S4", "space_group": "Pnma", "property": "self-trapping of a carrier as a small polaron", "of": {"carrier": "hole"}, "method": {"name": "r²SCAN+rVV10 supercell at one k-point, searched from several distortions in PBEsol, with the carrier's self-interaction avoided by taking its energy from an orbital of the distorted, neutral cell and its forces from a run with a twentieth of it, and corrected for the cell's size", "program": "VASP 6.6.1, with our DFT code for the permittivities, and pydefect 0.10.1 for the correction", "known_error": "In 34 cases in oxides and halides, of which only three were free holes, it agreed with measurement on whether a carrier traps itself."}, "notes": ["Only a few of the crystal's bonds and sites were distorted, so a trap elsewhere isn't ruled out.", "The remaining notes are on the crystal's structure and ground state.", "Tb is calculated as trivalent, with its 4f electrons held in the core, so their moment and levels are left out. Its PAW file is pslibrary's, regenerated with an added f projector that was set by agreement with VASP.", "The gap in r²SCAN+rVV10 is usually too narrow, but the 4f levels that are left out, above all Pr's and Tb's, can really lie inside a wide gap, and make the real one narrower still."], "values": {"trapping_energy_eV": 0.0}, "structure": {"cell": {"a": 12.22, "b": 4.044, "c": 14.525}, "sites": [["Ba", "4c", 0.2432, 0.25, 0.1614], ["Tb", "4c", 0.0697, 0.25, 0.392], ["Tb", "4c", 0.0781, 0.25, 0.8979], ["S", "4c", 0.0808, 0.25, 0.5781], ["S", "4c", 0.2916, 0.25, 0.8345], ["S", "4c", 0.3737, 0.25, 0.5229], ["S", "4c", 0.4791, 0.25, 0.2827]], "relaxed_in": "r²SCAN+rVV10", "starting_structure": "a calculated one from the Materials Project"}, "ground_state": {"method": "r²SCAN+rVV10", "program": "our DFT code", "energy_above_hull_meV_per_atom": 0, "magnetic_order_without_4f_moments": "none"}, "notes_on_the_results": {"notes": ["The supercell has 84 atoms, and its images lie 12.1 Å apart. In that cell, at one mean-value k-point, away from Γ, VASP relaxed five starting distortions with PBEsol, and then with r²SCAN+rVV10 the two lowest that stayed localised and the likeliest that didn't. In r²SCAN+rVV10, at that k-point, the undistorted cell's highest filled orbital is 90% on S and 9% on Tb, counting only what lies within spheres about the atoms.", "No self-trapped hole was found. Held on a single S (one with 2 Ba and 3 Tb neighbours), it costs 0.13 eV more than a free hole at the valence-band top, and is on the verge of spreading out. So the trapping energy is given as 0. A large polaron, wider than the cell, isn't ruled out.", "A starting distortion around a single atom was calculated for S, and for no other element. A lower state may have been missed, since the starting structures covered three of the four sites of S. The 4f shell of Tb is frozen, so the hole can't go into it here. If it does in the real crystal, it is trapped more deeply."]}, "run_times": {"this_property": ["Our DFT code, r²SCAN single point (28 atoms, 12 k-points): 29 s on 4 vCPUs (Intel Xeon).", "Our DFT code, r²SCAN single point (28 atoms, 81 k-points): 12 s on 16 vCPUs (Intel Xeon).", "Our DFT code, r²SCAN single point with band energies (28 atoms, 12 k-points, bands at 45 k-points): 22 s on 16 vCPUs (Intel Xeon).", "Our DFT code, r²SCAN single point with band energies (28 atoms, 12 k-points, bands at 4 k-points): 40 s on 4 vCPUs (Intel Xeon).", "Our DFT code, r²SCAN DFPT Γ-point phonons, permittivity and Born charges with their ground state (28 atoms, 24 k-points, 160-point k-mesh for the field's response in a reduced basis): 34 min on 16 vCPUs (Intel Xeon).", "pydefect, finite-size charge corrections, 8 runs: 3 to 7 s each on 4 vCPUs (AMD EPYC), summing to 37 s."]}}